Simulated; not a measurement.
{"formula": "Sr3PdPt6B2", "space_group": "R-3m", "property": "Bader charges", "method": {"name": "r²SCAN, with Bader's analysis of the density", "program": "our DFT code", "known_error": "In our tests on over 100 crystals, our DFT code's and VASP's mean charges of an element differed by 0.01 e in the median, and by about 0.3 e at most, in perchlorates, where our DFT code's match a calculation with all the electrons."}, "notes": ["A Bader charge is not an oxidation state: in a salt it's usually smaller, and in an alloy it also counts how the atoms share the space.", "Our own script averages the atoms' charges, and gives any maximum of the density on a bond between two like atoms of a non-metal or metalloid to those atoms.", "Electrons between the atoms, as in an electride, count as an atom's unless the density has a maximum there.", "The values leave out spin–orbit coupling."], "structure": {"cell": {"a": 5.595, "c": 23.188}, "sites": [["Sr", "3a", 0, 0, 0], ["Sr", "6c", 0, 0, 0.1434], ["Pd", "3b", 0, 0, 0.5], ["Pt", "18h", 0.1655, 0.8345, 0.3979], ["B", "6c", 0, 0, 0.3313]], "relaxed_in": "r²SCAN", "starting_structure": "a calculated one from the Open Quantum Materials Database"}, "values": {"mean_charges_e": {"Sr": 1.38, "Pd": -0.51, "Pt": -0.71, "B": 0.32}, "mean_basin_volumes_Å3": {"Sr": 16.9, "Pd": 20.9, "Pt": 20.8, "B": 6.5}}, "ground_state": {"method": "r²SCAN", "program": "our DFT code", "energy_above_hull_meV_per_atom": 0, "magnetic_order": "none"}, "run_times": {"this_property": ["Our DFT code, r²SCAN single point with Bader charges (12 atoms, 500 k-points): 40 s on 4 vCPUs (AMD EPYC)."]}}